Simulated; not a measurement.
{"formula": "BaV(PO4)2", "space_group": "P-1", "property": "electric field gradients and quadrupole couplings", "method": {"name": "r²SCAN+U (U = 1 eV on V)", "program": "dft", "known_error": "In our tests on 74 crystals, none a known magnet or with a U, 83 quadrupole couplings lay typically 10% from the measured ones, but small ones can be far off, and in four salts with nearly degenerate d orbitals Fe's Mössbauer splittings were mostly 1.6 to 3 times too large."}, "notes": ["The gradients are for atoms at rest. Vzz is the tensor's principal value of largest size. A coupling is the size of eQVzz/h, for the isotope's tabulated quadrupole moment Q (Stone, IAEA, INDC(NDS)-0833, 2021). A site's number counts its element's sites in the structure's order.", "The gradients are those of the magnetic state, whose order, uneven filling of the orbitals or slight distortion can give a site a gradient or an asymmetry that the structure's symmetry forbids. Where it makes a site's atoms differ, the largest is given. An NQR line leaves out the hyperfine field of that order, which would split it.", "The remaining notes are on the crystal's structure and ground state.", "r²SCAN+U can choose the wrong magnetic order, or give one to a crystal that really has none.", "A U can give moments to a compound with one d electron that really has none, as it does the metal SrVO₃, and VO₂, whose ions really pair.", "With a U, an order of the d orbitals can distort a crystal far more than it really does."], "caution": "Some of these results are doubtful; see the notes after them.", "structure": {"cell": {"a": 4.873, "b": 4.88, "c": 7.641, "alpha": 88.59, "beta": 88.84, "gamma": 60.8}, "sites": [["Ba", "1a", 0, 0, 0], ["V", "1b", 0, 0, 0.5], ["P", "2i", 0.338, 0.3425, 0.2828], ["O", "2i", 0.076, 0.6697, 0.3374], ["O", "2i", 0.2672, 0.0876, 0.3641], ["O", "2i", 0.3368, 0.3238, 0.0853], ["O", "2i", 0.3401, 0.7173, 0.6549]], "relaxed_in": "r²SCAN+U (U = 1 eV on V)", "starting_structure": "a calculated one from the Alexandria database"}, "values": {"sites": {"Ba": {"Vzz_1e21_V_per_m2": 7.38, "asymmetry": 0.3, "isotope": "137Ba", "quadrupole_coupling_size_MHz": 42.1, "highest_NQR_line_MHz": 21.4}, "V": {"Vzz_1e21_V_per_m2": 6.68, "asymmetry": 0.28, "Vzz_axis": "at 18° to its shortest bond (to O)", "isotope": "51V", "quadrupole_coupling_size_MHz": 8.4, "highest_NQR_line_MHz": 1.79}, "P": {"Vzz_1e21_V_per_m2": -2.65, "asymmetry": 0.81}, "O1": {"Vzz_1e21_V_per_m2": 9.27, "asymmetry": 0.03, "isotope": "17O", "quadrupole_coupling_size_MHz": 5.74, "highest_NQR_line_MHz": 1.72}, "O2": {"Vzz_1e21_V_per_m2": 9.16, "asymmetry": 0.02, "isotope": "17O", "quadrupole_coupling_size_MHz": 5.67, "highest_NQR_line_MHz": 1.7}, "O3": {"Vzz_1e21_V_per_m2": 7.41, "asymmetry": 0.07, "isotope": "17O", "quadrupole_coupling_size_MHz": 4.59, "highest_NQR_line_MHz": 1.37}, "O4": {"Vzz_1e21_V_per_m2": 9.64, "asymmetry": 0.32, "isotope": "17O", "quadrupole_coupling_size_MHz": 5.96, "highest_NQR_line_MHz": 1.75}}}, "ground_state": {"method": "r²SCAN+U", "program": "dft", "energy_above_hull_meV_per_atom": 15, "magnetic_order": "ferromagnetic", "kind_of_order_is_decided_in_this_method": false}, "notes_on_the_results": {"notes": ["By Löwdin's projections, V's d orbitals hold 3.04 electrons, and dxy + dx²−y² − (dxz + dyz)/2 − dz² is +0.61, with z along the axis of Vzz. These counts move charge from anions to cations, so they compare only between sites with like neighbours, and to about 0.03 electron. A positive imbalance makes Vzz more positive, but uneven p orbitals, which aren't counted, often outweigh it.", "Where the asymmetry is near 1, Vzz's sign and axis say little.", "The remaining notes are on the crystal's structure and ground state.", "The crystal's relaxation began in space group P-3 with 12 atoms in the primitive cell, and didn't keep that symmetry.", "The crystal lies 15 meV per atom above another structure of this formula, one from OQMD in space group C2/m.", "The magnetic order is undecided, since the lowest states are too close to rank with confidence.", "The electrons with a U may settle in several states, and this is the lowest that a search found in this cell."]}, "run_times": {"this_property": ["r²SCAN+U single point with electric field gradients (12 atoms, 256 k-points, spin-polarised): 28 s on 16 vCPUs (AMD EPYC).", "r²SCAN+U single point (12 atoms, 256 k-points, spin-polarised): 34 s on 16 vCPUs (AMD EPYC).", "Together these used 17 vCPU-minutes."]}}